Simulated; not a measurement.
{"formula": "VPd11", "space_group": "Cmmm", "property": "relaxed structure and formation energy", "method": {"name": "r²SCAN", "program": "dft", "known_error": "On magnetic metals in our tests, it missed measured formation enthalpies by 0.08 eV per atom and volumes by 2% on average. Its competing phases and elements may have used any of our builds. Put on one zero, their energies agreed within 0.13 meV per atom in nine of ten, but about one magnetic run in fifty ended in another state."}, "notes": ["A learned potential took the relaxation's first steps, and DFT finished it. No distortion of lower symmetry was looked for, except any that an order of spins or orbitals brings, so the crystal may be unstable against one.", "The hull is built from a list of measured and predicted phases of these elements, in the same method. Most of those were relaxed by a learned potential and then loosely by DFT, which in a few left the potential's cell as it was.", "In our tests the cohesive energies of 22 transition metals missed by 0.4 eV per atom on average, and a compound carries its elements' errors in proportion.", "The states at the Fermi level are averaged over about 0.1 eV.", "A label such as Pd1 counts that element's sites, in the structure's order.", "The formation energy is relative to bcc V and fcc Pd (ferromagnetic in r²SCAN, unlike the real metal; the moments lower that metal by about 10 meV per Pd atom).", "Our list of phases has no other structure of this formula, so none was compared."], "caution": "Some of these results are doubtful; see the notes after them.", "values": {"formation_energy_eV_per_atom": -0.13, "energy_above_hull_meV_per_atom": 1, "cohesive_energy_eV_per_atom": 4.28, "band_gap_eV": 0.0, "states_at_fermi_level_per_eV_per_atom": 1.06, "unenhanced_sommerfeld_coefficient_mJ_per_K2_per_mol_of_atoms": 2.5, "density_g_per_cm3": 11.49, "volume_Å3_per_atom": 14.71, "magnetic_order": "ferrimagnetic", "kind_of_order_is_decided_in_this_method": false, "net_moment_μB_per_formula_unit": 0.23, "dimensions_of_bonding": 3, "is_polar": false, "nearest_neighbours_Å": {"Pd–Pd": 2.67, "V–Pd": 2.7}, "neighbours": {"V": "12 Pd (8 at 2.70 and 4 at 2.71 Å) [cuboctahedron]", "Pd1": "12 Pd (4 at 2.74, 4 at 2.78 and 4 at 2.80 Å) [cuboctahedron]", "Pd2": "10 Pd at 2.67 to 2.82 Å and 2 V at 2.70 Å [cuboctahedron]", "Pd3": "12 Pd at 2.74 to 2.81 Å [cuboctahedron]", "Pd4": "10 Pd at 2.67 to 2.81 Å and 2 V at 2.70 Å [cuboctahedron]", "Pd5": "1 V at 2.71 Å and 11 Pd at 2.71 to 2.81 Å [cuboctahedron]"}, "shortest_distances_of_other_pairs_Å": {"V–V": 3.86}, "lowest_mixture_of_other_formulas": [{"formula": "VPd17", "space_group": "C2/m", "share_of_atoms": 0.5, "formation_energy_eV_per_atom": -0.088, "structure_is_from": "our own calculations"}, {"formula": "VPd8", "space_group": "I4/mmm", "share_of_atoms": 0.5, "formation_energy_eV_per_atom": -0.173, "structure_is_by_analogy": true}], "energy_above_that_mixture_meV_per_atom": 1}, "structure": {"cell": {"a": 3.862, "b": 11.693, "c": 7.816}, "sites": [["V", "2a", 0, 0, 0], ["Pd", "2d", 0, 0, 0.5], ["Pd", "4i", 0, 0.338, 0], ["Pd", "4j", 0, 0.3336, 0.5], ["Pd", "4l", 0, 0.5, 0.2405], ["Pd", "8n", 0, 0.1644, 0.2439]], "relaxed_in": "r²SCAN", "before_relaxation": {"source": "a guess, made by putting other elements into another crystal's structure, and relaxing or resizing it with learned potentials", "space_group": "Cmmm", "cell": {"a": 3.903, "b": 11.655, "c": 7.788}, "sites": [["V", "2a", 0, 0, 0], ["Pd", "2d", 0, 0, 0.5], ["Pd", "4i", 0, 0.3384, 0], ["Pd", "4j", 0, 0.333, 0.5], ["Pd", "4l", 0, 0.5, 0.2421], ["Pd", "8n", 0, 0.164, 0.2431]]}}, "notes_on_the_results": {"notes": ["The relaxed crystal is itself among the listed phases, one built by analogy with a form of VPd₆Cu₅.", "The magnetic order is undecided, since the lowest states are too close to rank with confidence. DFT often gives a metal weak moments that the real one lacks, so this one's may not be real."]}, "run_times": {"relaxation_and_ground_state": ["The learned potential PET-OMat, first guess at the structure, which DFT may not use (12 atoms): 11 s on 4 vCPUs (AMD EPYC).", "r²SCAN single point, 3 runs (12 atoms): from 17 s (240 k-points, light settings) to 41 s (240 k-points, spin-polarised, light settings) on 4 vCPUs (AMD EPYC), summing to 77 s.", "r²SCAN single point, 10 runs: from 12 s (12 atoms, 320 k-points, spin-polarised, light settings) to 97 s (24 atoms, 270 k-points, spin-polarised) on 16 vCPUs (AMD EPYC), summing to 5.3 min.", "r²SCAN relaxation, 3 runs: from 16 s (12 atoms, 240 k-points, 5 steps) to 83 s (24 atoms, 270 k-points, spin-polarised, 4 steps) on 16 vCPUs, summing to 2.0 min.", "r²SCAN single point with band energies (12 atoms, 540 k-points, bands at 204 k-points, spin-polarised): 38 s on 16 vCPUs (AMD EPYC).", "Together these used 2.2 vCPU-hours."]}}